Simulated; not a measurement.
{"formula": "MgV2O6", "space_group": "C2/m", "property": "barrier to an ion's migration", "of": {"ion": "Mg", "charge": 2, "mechanism": "vacancy", "path": "the easiest"}, "method": {"name": "HSE06 in a supercell, on paths from nudged elastic bands in the learned potential PET-MAD", "program": "The DFT code, with UPET 0.3.1 and ASE 3.30 for the paths", "known_error": "In our tests on 21 barriers of charged defects in insulators, nearly all of them vacancies, HSE06 missed the measured one by 0.16 eV on average and was too low in 17, where r²SCAN missed by 0.13 eV."}, "notes": ["The barrier is the least energy, above the lowest form of one isolated vacancy, at which the hops that were found join into an endless path. The energy to make the vacancy, its binding to other defects, and zero-point motion are left out.", "The supercell has 72 atoms and repeats every 9.3 Å, with the crystal's lattice held. The vacancy is made by removing Mg²⁺, against a uniform background charge, so no polaron goes with it. The lattice is r²SCAN's, and HSE06's own could give another barrier. The potential has no notion of charge, so its own energies may be those of another charge.", "The potential's own values and the size corrections come from structures that the learned potential PET-MAD relaxed and DFT didn't. The potential was trained on r²SCAN, and has no notion of charge.", "Each energy has its own size correction, for the strain between the defect and its periodic copies, which the potential finds in a cell of 288 atoms. By a sum over point charges, the charge's interaction with its copies makes the barrier too high by about 0.6 eV divided by the static permittivity, which wasn't calculated.", "HSE06 samples the supercell's whole zone with one special k-point.", "The search follows a limited number of forms and hops, and can miss a lower path.", "Fixed settings of the search for hops, unless a run says otherwise: BFGS relaxes the defect's forms to 0.015 eV/Å or for 150 steps, whichever comes first. A band starts with 5 to 9 images between its ends, and has springs of 1 eV/Å² and the improved tangent. FIRE moves it to 0.3 eV/Å or for 25 steps, and then, with its top image climbing and looser limits for the others, to 0.04 eV/Å or for 80 steps. A band that passes a resting place is split there. A top image that hasn't settled is then moved on its own, by BFGS. A hop is given up if its ends relax to other places, if over 0.12 eV/Å is left on its top image, or if an atom jumps over 2.2 Å between images. In a larger cell BFGS relaxes each form and saddle to 0.01 eV/Å or for 110 steps, with a saddle kept from moving along its band. Any band still running 120 minutes into the search is stopped, and so is any relaxation at 180 minutes.", "Fixed settings of DFT's correction of a hop: it takes up to 10 quasi-Newton steps, which start from the potential's force constants and move no atom over 0.2 Å. They end once the next is predicted to change the energy by under 0.02 eV, or 0.06 after the last that is allowed, and that change is added. A saddle whose first forces reach 0.15 eV/Å (rms) is also tested by a step off it, if any step is left. HSE06 takes its own such steps after the semilocal functional's, from that one's geometry and force constants wherever it has settled the cell.", "The remaining notes are on the crystal's structure and ground state.", "A real form can lie above another if it is made at high pressure or temperature. DFT can also misrank two forms, as r²SCAN puts rutile above anatase, and hcp Co above bcc.", "In our tests on thirteen oxides of pentavalent V, the gap in r²SCAN was from 13% narrower than the measured one to 30% wider, and more often wider."], "caution": "The crystal's structure or ground state is in some doubt; see the notes after the results.", "structure": {"cell": {"a": 9.326, "b": 3.44, "c": 6.784, "beta": 111.57}, "sites": [["Mg", "2a", 0, 0, 0], ["V", "4i", 0.1952, 0, 0.6596], ["O", "4i", 0.0417, 0, 0.7267], ["O", "4i", 0.3085, 0, 0.4364], ["O", "4i", 0.3489, 0, 0.8854]], "relaxed_in": "r²SCAN", "starting_structure": "a measured one from the Crystallography Open Database"}, "values": {"barrier_eV": 1.08, "path_crosses_the_crystal": "along b", "hops_calculated_in_DFT": [{"between": "two Mg sites", "length_Å": 3.44, "direction": "along b", "saddle_above_the_lowest_form_eV": 1.08}], "neighbours_of_the_moving_ion": {"at_the_limiting_saddle": "3 O at 1.86 to 1.93 Å", "nearest_other_atom_there": "O at 2.44 Å", "nearest_O_there_had_they_not_moved": "1.48 to 1.93 Å", "nearest_O_when_it_is_on_its_lattice_site": "6 at 2.03 to 2.18 Å"}, "size_correction_in_the_barrier_eV": -0.11, "by_the_learned_potential_alone": {"barrier_eV": 0.94, "energies_along_the_limiting_hop_without_size_correction_eV": [0.0, 0.23, 0.69, 1.04, 0.88, 1.04, 0.68, 0.23, 0.0], "limiting_hop_bows_by_Å": 0.9}}, "ground_state": {"method": "r²SCAN", "program": "dft", "energy_above_hull_meV_per_atom": 13, "magnetic_order": "none"}, "notes_on_the_results": {"notes": ["In the potential, and before any correction for the cell's size, the limiting hop has a resting place on the way, 0.16 eV below the saddle.", "For comparison, r²SCAN by the DFT code puts the limiting saddle 1.06 eV above the same form of the vacancy, with the same correction for the cell's size, where HSE06 has 1.08.", "On the vacancy as r²SCAN had relaxed it, HSE06 found forces of 0.64 eV/Å (rms), and took 1 step, which moved atoms by up to 0.07 Å. On the saddle as r²SCAN had relaxed it, HSE06 found forces of 0.64 eV/Å (rms), and took 1 step, which moved atoms by up to 0.07 Å.", "In the supercell the potential has 1.04 eV for the saddle that limits its own easiest path, and on the same structures, with no atom moved, a second potential, PET-OMat, has 1.03 eV.", "The remaining notes are on the crystal's structure and ground state.", "The crystal lies 13 meV per atom above another structure of this formula, one built by analogy with a form of NiV₂O₆, in space group C2/c."]}, "run_times": {"this_property": ["HSE06 single point, 6 runs: from 10 s (9 atoms, 30 k-points) to 2.2 min (71 atoms, 1 k-point, charged cell) on 16 vCPUs (AMD EPYC), summing to 10 min.", "r²SCAN single point, 5 runs: from 3 s (9 atoms, 30 k-points) to 32 s (71 atoms, 1 k-point, charged cell) on 4 vCPUs (AMD EPYC), summing to 2.2 min.", "The learned potential PET-MAD, relaxations and nudged elastic bands for a vacancy's hops (71 atoms, at least 2 paths, minima and saddles relaxed again with 287 atoms): 4.9 min on 16 vCPUs (Intel Xeon).", "The learned potential PET-MAD, finite-difference Hessian to precondition DFT's steps, 2 runs (71 atoms): 43 to 44 s each on 4 vCPUs (Intel Xeon).", "Together these used 4.3 vCPU-hours."]}}